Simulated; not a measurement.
{"title": "Selective deposition: the packing of a layer of SiMe₃(NMe₂) [(dimethylamino)trimethylsilane] on amorphous Ta₂O₅ with 4.7 OH per nm²", "series": [{"series": "Selective deposition: a layer of SiMe₃(NMe₂) [(dimethylamino)trimethylsilane] on each surface", "what_changes": "the surface"}, {"series": "Selective deposition: a layer of each inhibitor on amorphous Ta₂O₅ with 4.7 OH per nm²", "what_changes": "the inhibitor"}], "layer": "a layer of SiC₃H₉ from SiMe₃(NMe₂), held by Si–O bonds, in place of some of the face's H", "equation": "SiMe₃(NMe₂) + H* → SiC₃H₉* + C₂H₇N", "notation": "A star marks what is bound to the surface.", "method": {"slab": "The slab was cut from a glass that the learned potential PET-MAD-S 1.6 quenched from the melt, and that r²SCAN+rVV10 relaxed to zero stress. Its lower part is held, and carries three split water molecules. That potential placed the water, and annealed the slab, and r²SCAN+rVV10 then chose among several forms. For this record DFT relaxed all but the 49 held atoms of the slab's 102 (Ta₂₄H₁₂O₆₆), in a periodic cell of 11.13 by 11.42 Å at 92° (1.27 nm²) that is 30 Å high.", "dft": "Plane-wave PAW DFT, with a cutoff of 540 eV (around which the plane waves fade out), the Γ point alone, Gaussian smearing of 0.01 eV and a dipole correction. Each gas is one molecule in a box, at the same cutoff. Structures were converged on r²SCAN+rVV10's own forces, nearly always to 0.04 eV/Å, and to 0.1 unless a doubt says otherwise, by our optimiser, in which a learned potential only chooses the next point. Each energy is then a single point with a search for lower electronic states, magnetic ones included. The values in HSE06-D3(BJ), optB88-vdW, rev-vdW-DF2 and ωB97M-V are such single points on r²SCAN+rVV10's structures, and not those methods' own minima or saddles.", "form": "Its form is the product of a first reaction on the clean face: exchange of its NMe₂ with the face's O–H. Our rule on r²SCAN+rVV10's rates picked it as the likeliest to last, of the forms that were calculated.", "search": "Molecules were added one at a time, from 477 starts in all, which the potential PET-MAD (PET-MAD-S 1.6, learned from r²SCAN without spin), with D3(BJ) added, relaxed and ranked. In that search each took the lowest site that was left, and the earlier ones kept theirs, though DFT may have preferred other sites at each coverage. The best were also annealed from 450 K with a second learned potential. At each listed coverage DFT took a few steps from the best few of each search, and relaxed the lowest. A lower packing may exist."}, "known_errors": ["This method's transition states missed our check against measurements: r²SCAN+rVV10 put 18 of 19, mostly of small molecules on silicon and metals, lower against the gas than experiments do, and was off by 0.38 eV on average (76% of their mean size, or 3.7 decades in a rate at 250 °C), and rev-vdW-DF2 by 0.30 eV (59%). A second check judged r²SCAN+rVV10's mean errors by pass marks that we fixed beforehand. Its measurements are mostly of small molecules, and its desorptions mostly of weakly bound ones, near 200 K. The 55 free-energy barriers to desorption from metals were 22% off, mostly too high, which passes, but is no better than guessing one value for all (rev-vdW-DF2 was 30% off, mostly too low, and misses). Without Au and Ag r²SCAN+rVV10's error is 32%, which would miss. The 31 on bare oxides and graphite were 18% off, which passes (rev-vdW-DF2 was 29% off, and misses). The 20 prefactors of desorption were 1.5 decades off, mostly too high, which only just passes, but is no better than guessing one value for all. The 16 free-energy barriers to a first reaction on metals were 26% off, mostly too low, which misses (rev-vdW-DF2 was 26% off, mostly too low, and misses). The 14 free-energy barriers to a layer's decomposition on metals were 51% off, mostly too high, which misses, and is no better than guessing one value for all (rev-vdW-DF2 was 50% off, and misses). The worst was four times too high, in a perfect layer that left its fragments no free site, and 3 more layers gave no value. The 10 chances that a precursor reacts at a collision were 4.2 decades off, too high in 8, which misses, and is no better than guessing one value for all (rev-vdW-DF2 was 4.0 decades off, too high in 8, and misses). About half of those references are our estimates from the dose that saturates a face, whereas the calculation is for its best site. The 12 chances that H₂ or CH₄ reacts at a collision with a metal were 1.6 decades off, too high in 12, which passes (rev-vdW-DF2 was 1.0 decades off, too high in 10, and passes). The 43 full layers' densities were 27% off, which misses. On metals the outcome was right for 42 of 43 molecules that react on heating, and 18 of 27 that leave whole, which misses. Another 5 of its slowest cases hadn't ended. No rate was checked for a precursor of Mo, Ru or Hf, on a native oxide, or for any precursor on a layer.", "Of 30 random early layers that were searched again, twice as hard and from another seed, 28 (nine on conductors) were compared in r²SCAN+rVV10, as the other two had since been given another form. The full layer's count changed in 10 (36%), by one molecule in seven and by two in three, so its density is rough. At the same coverage the mean energy of adding moved by 0.05 eV on average (4% of its mean size), either way. The first molecule's moved by over 0.1 eV in five, and by 0.69 eV (32%) at most.", "This is one patch of 1.3 nm² of one glass, whose sites differ from each other and from other patches'.", "Every molecule takes one form, that of the first on the clean face, and counts only if it lies about as close to the face as that. Later reactions, such as further bonds to the face or cross-links, are left out, as are the barriers to adding each molecule. The cell holds a whole number of molecules, so the density comes in steps of 0.79 per nm². A real layer has disorder and gaps that so small a cell can't show.", "Energies are electronic ones, extrapolated to no smearing, with no zero-point, thermal or entropy terms and no spin–orbit coupling. They hold for this slab and coverage, and the slab's size wasn't varied for this case.", "These are calculated steps on ideal slabs, and no forecast of whether or where a film grows, even where the methods agree. A rule that we built on such steps called 22 of 50 published cases of selective deposition rightly (44%), where always saying “no selectivity” gets 25.", "The Ta₂O₅ slab isn't in its lowest form. The values here count from the slab as it was prepared, unless they say otherwise."], "coverages": {"about": "An energy of adding is the equation's, for each molecule that was added since the row before, and is negative where that is favourable. Heights are those of each molecule's top atom above the clean face's four highest heavy atoms. The hidden share and the widest opening (a circle's diameter) are of the molecules' van der Waals spheres, seen from straight above. The spacing is the mean distance to the nearest molecule's foot. Charges are Bader's, for each molecule's largest fragment. All but the energies are r²SCAN+rVV10's.", "in_order": [{"molecules": 0, "per_nm2": 0.0, "protons_on_the_face": {"O–H": 6}, "dipole_e_Å": 0.37, "levels_from_the_vacuum_eV": {"highest_filled": -6.64, "lowest_empty": -2.87}}, {"molecules": 1, "per_nm2": 0.8, "energy_of_adding_eV": {"r²SCAN+rVV10": -1.2, "rev-vdW-DF2": -1.1, "optB88-vdW": -1.23, "HSE06-D3(BJ)": -1.3, "ωB97M-V": -1.21}, "bonds_to_the_face": {"Si–O": {"for_each_molecule": 1.0, "mean_Å": 1.68}}, "heights_Å": [4.0], "spacing_Å": 11.1, "hidden_share": 0.23, "widest_opening_Å": 9.4, "charge_e": 0.87, "protons_on_the_face": {"O–H": 5}, "dipole_e_Å": 0.44, "levels_from_the_vacuum_eV": {"highest_filled": -6.54, "lowest_empty": -2.77}}, {"molecules": 2, "per_nm2": 1.6, "bonds_to_the_face": {"Si–O": {"for_each_molecule": 1.0, "mean_Å": 1.66}}, "heights_Å": [2.4, 3.9], "spacing_Å": 5.1, "hidden_share": 0.45, "widest_opening_Å": 6.0, "charge_e": 0.87, "protons_on_the_face": {"O–H": 4}, "dipole_e_Å": 0.49, "levels_from_the_vacuum_eV": {"highest_filled": -6.47, "lowest_empty": -2.72}}, {"molecules": 3, "per_nm2": 2.4, "bonds_to_the_face": {"Si–O": {"for_each_molecule": 1.0, "mean_Å": 1.67}}, "heights_Å": [2.2, 2.4, 3.8], "spacing_Å": 5.7, "hidden_share": 0.7, "widest_opening_Å": 5.0, "charge_e": 0.87, "protons_on_the_face": {"O–H": 3}, "dipole_e_Å": 0.52, "levels_from_the_vacuum_eV": {"highest_filled": -6.41, "lowest_empty": -2.68}}, {"molecules": 4, "per_nm2": 3.1, "bonds_to_the_face": {"Si–O": {"for_each_molecule": 1.0, "mean_Å": 1.67}}, "heights_Å": [2.2, 2.4, 3.8, 4.3], "spacing_Å": 5.0, "hidden_share": 0.9, "widest_opening_Å": 2.0, "charge_e": 0.86, "protons_on_the_face": {"O–H": 2}, "dipole_e_Å": 0.55, "levels_from_the_vacuum_eV": {"highest_filled": -6.36, "lowest_empty": -2.63}}, {"molecules": 5, "per_nm2": 3.9, "is": "the full layer", "bonds_to_the_face": {"Si–O": {"for_each_molecule": 1.0, "mean_Å": 1.66}}, "heights_Å": [2.1, 2.4, 3.6, 3.7, 4.7], "spacing_Å": 4.3, "hidden_share": 0.99, "widest_opening_Å": 0.5, "charge_e": 0.86, "protons_on_the_face": {"O–H": 1}, "dipole_e_Å": 0.6, "levels_from_the_vacuum_eV": {"highest_filled": -6.34, "lowest_empty": -2.58}}, {"molecules": 6, "per_nm2": 4.7, "is": "one more than the full layer", "bonds_to_the_face": {"Si–O": {"for_each_molecule": 1.0, "mean_Å": 1.67}}, "heights_Å": [1.7, 2.2, 3.6, 3.7, 4.2, 4.7], "spacing_Å": 4.1, "hidden_share": 1.0, "widest_opening_Å": 0.2, "charge_e": 0.86, "dipole_e_Å": 0.47, "levels_from_the_vacuum_eV": {"highest_filled": -6.36, "lowest_empty": -2.8}}]}, "full_layer": {"criterion": "By our own criterion the layer is full once further molecules would each gain over 0.7 eV less than the first, on average. That includes 0.1 eV, as its first molecule lies deeper than in the separate calculation on the clean face. The rest is, roughly and within bounds of our own, how much more weakly a molecule could bind and still be taken up and stay at 200 °C.", "molecules": 5, "per_nm2": 3.9, "count_by_each_method_among_the_listed_coverages": {"r²SCAN+rVV10": 5, "rev-vdW-DF2": 4, "optB88-vdW": 5, "HSE06-D3(BJ)": 5, "ωB97M-V": 5}}, "values": [{"quantity": "the energy of adding the first molecule", "eV": {"r²SCAN+rVV10": -1.2, "rev-vdW-DF2": -1.1, "optB88-vdW": -1.23, "HSE06-D3(BJ)": -1.3, "ωB97M-V": -1.21}, "agreement": "The slab's 5 methods with dispersion agree on the sign, and span 0.20 eV, or 17% of r²SCAN+rVV10's value."}, {"quantity": "the mean energy of adding a molecule, up to the full layer", "eV": {"r²SCAN+rVV10": -1.03, "rev-vdW-DF2": -0.91, "optB88-vdW": -1.1, "HSE06-D3(BJ)": -1.15, "ωB97M-V": -1.1}, "agreement": "The slab's 5 methods with dispersion agree on the sign, and span 0.24 eV, or 23% of r²SCAN+rVV10's value."}], "structure": {"about": "The full layer as r²SCAN+rVV10 relaxed it, in Å, without the hydrogens on carbon. The vacuum lies along +z.", "cell_in_the_plane": [[11.13, 0.0], [-0.44, 11.41]], "molecules": ["Si 2.22 4.19 17.05; C 2.65 2.40 16.79; C 3.44 4.91 18.26; C 0.44 4.36 17.54", "Si 7.94 5.69 18.84; C 6.73 5.11 20.13; C 9.52 6.11 19.70; C 7.22 7.17 17.97", "Si 9.57 10.76 17.14; C 9.18 9.99 18.79; C 10.94 9.77 16.36; C 10.11 12.53 17.27", "Si 6.56 0.87 19.49; C 6.28 -0.36 20.86; C 8.17 1.74 19.85; C 5.16 2.10 19.50", "Si 3.03 8.67 18.49; C 2.87 10.52 18.52; C 1.40 7.83 18.85; C 4.29 8.14 19.76"], "atoms_of_the_face_that_they_are_bonded_to": "O 8.20 10.77 16.16; O 8.21 4.47 17.71; O 6.57 0.14 18.01; O 2.39 5.04 15.67; O 3.54 8.22 16.98"}, "run_times": ["search for a layer's packing with the learned potential PET-MAD and D3(BJ), 6 runs (115 to 180 atoms): 215 to 740 s each on 32 vCPUs (AMD EPYC, Intel Xeon).", "r²SCAN+rVV10 relaxation, with the learned potential PET-MAD choosing the steps, 3 runs (102 to 150 atoms): 34 to 143 s each on 16 vCPUs (AMD EPYC, Intel Xeon).", "r²SCAN+rVV10 single point, with a search for lower electronic states, 9 runs (102 to 174 atoms): 118 to 290 s each on 16 vCPUs (AMD EPYC, Intel Xeon).", "anneals by molecular dynamics, and relaxations with a learned potential, and not DFT, 6 runs (114 to 174 atoms): 36 to 140 s each on one shared H100.", "r²SCAN+rVV10 start of a relaxation, with the learned potential PET-MAD choosing the steps, 30 runs (114 to 174 atoms): 40 to 226 s each on 16 vCPUs (AMD EPYC, Intel Xeon).", "r²SCAN+rVV10 relaxation of a molecule in the DFT code, with the learned potential PET-MAD choosing the steps, 2 runs (10 to 22 atoms): 44 to 51 s each on 8 vCPUs (AMD EPYC).", "r²SCAN+rVV10 single point of a molecule in the DFT code, with a search for lower electronic states, 2 runs (10 to 22 atoms): 33 to 49 s each on 8 vCPUs (AMD EPYC).", "search for a layer's weakest molecule with the learned potential PET-MAD and D3(BJ) (167 atoms): 119 s on 16 vCPUs (AMD EPYC).", "rev-vdW-DF2 single point, with a search for lower electronic states, 8 runs (102 to 174 atoms): 62 to 102 s each on 16 vCPUs (AMD EPYC).", "optB88-vdW single point, with a search for lower electronic states, 8 runs (102 to 174 atoms): 60 to 98 s each on 16 vCPUs (AMD EPYC, Intel Xeon).", "HSE06-D3(BJ) single point, with a search for lower electronic states, 8 runs (102 to 174 atoms): 16 to 26 s each on one H200.", "ωB97M-V single point, with a search for lower electronic states, 8 runs (102 to 174 atoms): 44 to 76 s each on one H200.", "rev-vdW-DF2 single point of a molecule in the DFT code, with a search for lower electronic states, 2 runs (10 to 22 atoms): 18 to 26 s each on 8 vCPUs (AMD EPYC).", "optB88-vdW single point of a molecule in the DFT code, with a search for lower electronic states, 2 runs (10 to 22 atoms): 20 to 25 s each on 8 vCPUs (AMD EPYC).", "HSE06-D3(BJ) single point of a molecule in the DFT code, with a search for lower electronic states (22 atoms): 11 s on one H200.", "ωB97M-V single point of a molecule in the DFT code, with a search for lower electronic states (22 atoms): 22 s on one H200.", "HSE06-D3(BJ) single point of a molecule in the DFT code, with a search for lower electronic states (10 atoms): 24 s on 8 vCPUs (AMD EPYC).", "ωB97M-V single point of a molecule in the DFT code, with a search for lower electronic states (10 atoms): 54 s on 8 vCPUs (AMD EPYC)."]}